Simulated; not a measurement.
{"material": "Pm-3m RuAl(111) on P2₁/m MoTe₂(001)", "family": "joints between two conductors", "design": {"substrate": "MoTe2 P2_1/m", "film": "RuAl", "fit": 1}, "method": "One abrupt interface between two stoichiometric slabs in vacuum, at 0 K, with the film strained to the substrate. Indices are on the axes of each space group's standard setting. Each crystal was relaxed beforehand in r²SCAN+rVV10 in VASP. The learned potential PET-MAD ranked its faces and endings, and with D3 chose the arrangement, and but for magnetic metals and some other magnets set the film's thinning and inner displacements and each slab's far face, which DFT holds as they are. r²SCAN+rVV10 in our DFT code (PAW, 480 eV, dipole correction) relaxed up to 6 Å on each side of the interface, and the same atoms of each slab alone, for up to three pairs of endings. The values are those of the pair with the highest work of separation less the cost of its two cuts, which is the potential's less what the bare slabs gain in DFT.", "check_against_measurements": {"summary": "The works were compared with published values for 30 pairs. The 6 pairs of solid elements, whose values rest on estimated surface energies, were 0.27 J/m² off (root mean square), but the 24 of a metal on a carbide, nitride or boride, mostly measured as liquid drops and then raised by 28% (the median by which the solid metals' calculated surface energies exceed their liquids' measured surface tensions), were 1.3 J/m² too high on average, and their differences hardly beat predicting none (1.15 against 1.26 J/m²). The work functions of 41 faces, nearly all of elements, were 0.31 eV off, and 0.11 eV too low on average. Works between other compounds, and the distance, are unchecked. About a fifth of the library was added after this comparison: most of its magnets, ordered alloys and semimetals, every crystal of over 24 atoms, and those with Pr, Nd or a noble gas.", "properties": {"work of separation": {"bar": "missed, with an error in a change of 1.18 J/m², against a bar of 0.45 and 1.44 for predicting no change", "least_change_taken_as_resolved": "1.45 J/m²"}, "contact potential": {"bar": "missed, with an error in a change of 0.41 eV, against a bar of 0.30 and 0.82 for predicting no change", "least_change_taken_as_resolved": "0.45 eV"}}}, "warnings": ["Nothing tests how far the two crystals would react in time, or whether this interface could be grown. Other faces, endings or oxygen contents can give very different values."], "caution": "Some of these results are doubtful; see the notes after them.", "substrate": {"formula": "MoTe2", "space_group": "P2_1/m", "lattice_lengths_A": [6.331, 3.497, 14.167], "face": "(001)", "cells_in_the_ending": 1, "outer_planes_before_relaxing": "Te, Te at 0.6 Å, Mo₂ at 2.1 Å", "on_the_relaxed_bare_face": "each element's outermost atom lies at a depth of 0.0 Å for Te and 1.9 Å for Mo", "bare_work_function_eV": 4.74}, "film": {"formula": "RuAl", "space_group": "Pm-3m", "lattice_lengths_A": [2.979, 2.979, 2.979], "face": "(111)", "cells_in_the_ending": 1, "outer_planes_before_relaxing": "Ru, Al at 0.9 Å, Ru at 1.7 Å, Al at 2.6 Å", "on_the_relaxed_bare_face": "each element's outermost atom lies at a depth of 0.0 Å for Ru and 0.8 Å for Al", "note": "The lattice lengths are the unstrained crystal's, and the bare levels the strained film's.", "bare_work_function_eV": 4.39}, "fit": "3 cells of RuAl(111) on 2 of MoTe₂(001), with [11-2] along [010], in 44.3 Å² and 66 atoms; the film is strained by +0.2% and −4.1% in the plane and +1.7% along its normal", "values": {"work_of_separation_J_per_m2": 2.04, "shortest_distance_across_A": 2.59, "contact_potential_eV": -0.35}, "standard_errors": {"work_of_separation_J_per_m2": 0.01, "contact_potential_eV": 0.02}, "definitions": {"work_of_separation_J_per_m2": "The energy to part the interface into two relaxed slabs, with the film still strained.", "shortest_distance_across_A": "The shortest distance between an atom of the substrate and one of the film.", "contact_potential_eV": "The film's work function less the substrate's, on the bare faces that join.", "standard_errors": "Rough allowances for tied endings, a field in a slab, charge in r²SCAN's bands or a semimetal's gap on the k-mesh. They aren't statistical, and leave out the method's own error."}, "search": ["the learned potential PET-MAD, with D3's dispersion, relaxed 32 placings of 4 pairs of endings, and has a work of separation of 2.25 J/m² for this one", "MoTe₂ ends, before relaxing and in one cell of its face, in Te, Te at 0.6 Å, Mo₂ at 2.1 Å", "RuAl ends, before relaxing and in one cell of its face, in Ru, Al at 0.9 Å, Ru at 1.7 Å, Al at 2.6 Å"], "other_endings": ["in the same DFT with MoTe₂ ending in another arrangement of the same planes, which ranks 0.01 J/m² behind: contact potential −0.39 eV and work of separation 2.03 J/m², with a bare work function of 4.78 eV for MoTe₂ and Ru–Te nearest across (its joined cell's furthest atom, of Te, moved 0.49 Å)", "in the same DFT with RuAl ending in Al, Ru at 0.9 Å, Al at 1.7 Å, Ru at 2.6 Å, which ranks 0.73 J/m² behind: contact potential −0.07 eV and work of separation 1.32 J/m², with a bare work function of 4.67 eV for RuAl and Ru–Te nearest across (its joined cell's furthest atom, of Te, moved 1.04 Å)", "another pair of endings ties with the first, in this ranking or in the potential's alone, so its values could have come first"], "bonding": "shortest distance across 2.59 Å (Ru–Te, the film's atom first); contacts within 1.17 times their covalent radii and 0.7 Å of both atoms' shortest: Ru–Te 15.8 per nm² at 2.59–2.92 Å, Al–Te 4.5 per nm² at 2.85–2.94 Å", "structure": {"cell_A": [[-6.995, 0.0, 0.0], [-3.497, -6.331, 0.0], [0.0, 0.0, 38.4]], "symbols": "Te Te Mo Mo Te Te Te Te Mo Mo Te Te Te Te Mo Mo Te Te Te Te Mo Mo Te Te Al Ru Al Ru Al Ru Al Ru Al Ru Al Ru Al Ru Al Ru Al Ru Al Ru Al Ru Al Ru Al Ru Al Ru Al Ru Al Ru Al Ru Al Ru Al Ru Al Ru Al Ru", "substrate_atoms": 24, "positions_from_the_learned_potential_A": [[-4.37, -2.7, 7.22], [-6.12, -5.89, 7.79], [-6.12, -2.03, 9.17], [-4.37, -4.32, 9.37], [-4.38, -0.47, 10.72], [-6.12, -3.66, 11.32], [-9.61, -6.21, 14.17], [-4.36, -3.11, 14.77], [-4.46, -0.64, 16.14], [-6.16, -4.61, 16.29], [-6.13, -2.2, 17.65], [-4.45, -5.31, 18.27], [-7.87, -2.7, 7.22], [-9.62, -5.89, 7.79], [-2.62, -2.03, 9.17], [-7.87, -4.32, 9.37], [-0.88, -0.47, 10.72], [-2.62, -3.66, 11.32], [-2.62, -0.0, 14.25], [-7.87, -3.09, 14.75], [-0.76, -0.6, 16.14], [-2.58, -4.62, 16.34], [-2.61, -2.09, 17.82], [-7.8, -5.4, 18.3], [-0.22, -0.06, 31.18], [-6.09, -2.17, 30.45], [-4.93, -4.29, 29.5], [-0.28, -0.07, 28.66], [-6.11, -2.18, 27.79], [-4.95, -4.29, 26.92], [-0.29, -0.07, 26.06], [-6.12, -2.18, 25.2], [-4.97, -4.28, 24.29], [-0.32, -0.05, 23.45], [-6.13, -2.18, 22.71], [-5.0, -4.24, 21.65], [-3.8, -6.24, 20.91], [-2.6, -0.21, 19.95], [-7.22, -4.28, 31.18], [-2.59, -0.06, 30.45], [-1.43, -2.17, 29.5], [-7.27, -4.29, 28.66], [-2.61, -0.06, 27.79], [-1.45, -2.18, 26.92], [-7.29, -4.29, 26.06], [-2.63, -0.06, 25.18], [-1.46, -2.17, 24.32], [-7.33, -4.29, 23.46], [-2.65, -0.06, 22.56], [-1.44, -2.18, 21.62], [-7.33, -4.42, 20.93], [-2.6, -4.14, 19.76], [-3.72, -2.17, 31.18], [-2.59, -4.28, 30.45], [-4.93, -0.06, 29.5], [-3.77, -2.18, 28.66], [-2.61, -4.29, 27.79], [-4.95, -0.07, 26.92], [-3.79, -2.18, 26.06], [-2.63, -4.29, 25.17], [-4.97, -0.08, 24.29], [-3.77, -2.18, 23.44], [-2.65, -4.29, 22.52], [-5.0, -0.12, 21.65], [-3.92, -2.19, 20.84], [-6.48, -2.17, 20.19]], "relaxed_positions_A": [[-4.37, -2.7, 7.22], [-6.12, -5.89, 7.79], [-6.12, -2.03, 9.17], [-4.37, -4.32, 9.37], [-4.38, -0.47, 10.72], [-6.12, -3.66, 11.32], [-9.61, -6.32, 14.39], [-4.36, -3.19, 14.99], [-4.37, -0.68, 16.32], [-6.26, -4.66, 16.45], [-6.16, -2.23, 17.8], [-4.46, -5.3, 18.39], [-7.87, -2.7, 7.22], [-9.62, -5.89, 7.79], [-2.62, -2.03, 9.17], [-7.87, -4.32, 9.37], [-0.88, -0.47, 10.72], [-2.62, -3.66, 11.32], [-2.66, -0.02, 14.34], [-7.9, -3.11, 14.89], [-0.9, -0.62, 16.3], [-2.5, -4.67, 16.52], [-2.61, -2.15, 17.99], [-7.79, -5.47, 18.5], [-0.14, -0.08, 31.37], [-6.0, -2.19, 30.64], [-4.84, -4.3, 29.69], [-0.19, -0.08, 28.85], [-6.02, -2.19, 27.99], [-4.86, -4.3, 27.11], [-0.21, -0.08, 26.25], [-6.04, -2.19, 25.41], [-4.9, -4.29, 24.47], [-0.23, -0.05, 23.62], [-6.05, -2.19, 22.96], [-4.96, -4.23, 21.82], [-3.75, -6.25, 21.07], [-2.55, -0.18, 20.15], [-7.13, -4.3, 31.37], [-2.51, -0.08, 30.64], [-1.34, -2.19, 29.69], [-7.19, -4.3, 28.85], [-2.53, -0.08, 27.99], [-1.36, -2.19, 27.11], [-7.2, -4.3, 26.25], [-2.54, -0.08, 25.35], [-1.37, -2.18, 24.5], [-7.26, -4.32, 23.63], [-2.57, -0.07, 22.74], [-1.3, -2.17, 21.78], [-7.3, -4.43, 21.1], [-2.6, -4.19, 19.92], [-3.64, -2.19, 31.37], [-2.51, -4.3, 30.64], [-4.84, -0.08, 29.69], [-3.69, -2.19, 28.85], [-2.53, -4.3, 27.99], [-4.86, -0.08, 27.11], [-3.7, -2.19, 26.25], [-2.55, -4.31, 25.32], [-4.88, -0.1, 24.48], [-3.67, -2.2, 23.62], [-2.58, -4.29, 22.65], [-4.94, -0.17, 21.81], [-3.74, -2.22, 21.06], [-6.25, -2.2, 20.39]], "largest_force_eV_per_A": 0.051}, "notes_on_the_results": {"warnings": ["MoTe₂ has few states at its Fermi level, which its faces, strain or doping can therefore move, and it's calculated without spin–orbit coupling."]}, "run_times": ["structure search with the learned potential PET-MAD and D3 (66 atoms): 123 s on 16 vCPUs (AMD EPYC).", "r²SCAN+rVV10 relaxation of a slab in our DFT code, 7 runs (24 to 66 atoms): 42 to 621 s each on 16 vCPUs (AMD EPYC).", "r²SCAN+rVV10 single point of a slab in our DFT code, 3 runs (66 atoms): 217 to 257 s each on 60 vCPUs (AMD EPYC, Intel Xeon).", "r²SCAN+rVV10 single point of a slab in our DFT code, 4 runs (24 to 42 atoms): 59 to 96 s each on 16 vCPUs (AMD EPYC)."]}